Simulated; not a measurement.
{"title": "On fluorinated monoclinic HfO₂(-111), with 18.3 F per nm², one Hf atom takes 3 acac in exchange for the surface's halide", "sort": "ligand exchange", "process": "A model of a step in thermal atomic layer etching. Materials and reagents are varied systematically, so this pair needn't be a known or workable etch.", "surface": "fluorinated monoclinic HfO₂(-111), with 18.3 F per nm². The reacting atom is one of the top Hf atoms, chosen for its bonds to F. As prepared it has 5 F and 3 O as neighbours, of which 1 F is terminal. But the starting surface here is a rebuilt form that a search found, 1.19 eV below the prepared one in r²SCAN+rVV10, in which the Hf atom has already come out onto the surface, 6.3 Å from its site, and has 6 F as neighbours. An O and an F have also traded sites 8 Å from that atom, which gives 0.2 eV of that gain.", "notation": "Each energy is that of its equation's right side less the left, so it's negative where energy is released. What isn't in square brackets is a gas. acac is acetylacetonate.", "series": [{"series": "On fluorides and fluorinated surfaces, a metal atom takes 3 acac in exchange for the surface's halide", "what_changes": "the surface", "here": "fluorinated monoclinic HfO₂(-111), with 18.3 F per nm²"}, {"series": "On surfaces of HfO₂ that end in a halide, a metal atom takes 3 acac in exchange for the surface's halide", "what_changes": "the face or the site", "here": "fluorinated monoclinic HfO₂(-111), with 18.3 F per nm²"}, {"series": "On fluorinated monoclinic HfO₂(-111), with 18.3 F per nm², one Hf atom takes 3 of an anionic ligand in exchange for the surface's halide", "what_changes": "the ligand", "here": "acac"}, {"series": "On fluorinated monoclinic HfO₂(-111), with 18.3 F per nm², one Hf atom takes one acac after another", "what_changes": "their number", "here": 3}], "method": {"slab": "The slab was cut from the bulk crystal, with 3 trilayers, of which the lowest is held. Some of the top layer's O were each exchanged for two F, at places that were sought with the learned potential PET-MAD and ranked in r²SCAN+rVV10. That layer is an oxyfluoride, with about a quarter of the F below the surface. Its back has the same ending, which is held too. For this record DFT relaxed all but the 48 held atoms of the slab's 132 (Hf₃₆O₄₈F₄₈), in a periodic cell of 11.87 by 12.09 Å at 114° (1.31 nm²) that is 30 Å high.", "dft": "Plane-wave PAW DFT in our DFT code, with a cutoff of 570 eV (around which the plane waves fade out), the Γ point alone, Gaussian smearing of 0.02 eV and a dipole correction. Each gas is one molecule in a box, at the same cutoff. Structures were converged on r²SCAN+rVV10's own forces, to 0.03 eV/Å unless a doubt says otherwise, by our optimiser, in which a learned potential only chooses the next point. Each energy is then a single point with a search for lower electronic states, magnetic ones included. The values in HSE06-D3(BJ), rev-vdW-DF2, RPBE and ωB97M-V are such single points on r²SCAN+rVV10's structures, and not those methods' own minima or saddles. RPBE has no dispersion term, so can put a state that dispersion binds, as it does a large adsorbed molecule, far too high.", "search": "Each changed surface was searched with the potential PET-MAD-S 1.6, learned from r²SCAN without spin, with D3(BJ) added, in 576 to 816 relaxations from random starts, short hot dynamics, ligands placed anew and hops of anions. Only forms in which every ligand is whole and bonded to the reacting atom, and no other metal atom has moved by over 1.6 Å, were counted. Those counts include a deeper search, from new starts and with more moves of anions, for the starting surface, the surface with 2 acac on its Hf atom and 2 F fewer, the surface with 3 acac on its Hf atom and 3 F fewer and the surface without its Hf atom and 4 F. The prepared surface stays the start unless DFT puts another form over 0.1 eV lower. A further search began from a form of the state before that DFT had relaxed. More starts were then made from these states' forms and their relatives' (with other ligands, or more or fewer, on this slab or a like one), and most were first relaxed and ranked with a second learned potential. Such a start led DFT to the given form of [the starting surface], [the surface with 2 acac on its Hf atom and 2 F fewer] and [the surface without its Hf atom and 4 F]. This record's counts and times leave out that ranking, and the starts that weren't kept. Molecules' shapes and spins were searched with the learned potential OrbMol-v2. DFT relaxed the lowest one or few of each, and its own lowest is given. A lower form may exist."}, "known_errors": ["This sort missed our check against the temperatures at which chlorosilanes and TiCl₄ begin to etch fluoride powders, which tests only an order. Over 17 cases, the energy of an atom's whole removal from one flat face in r²SCAN+rVV10 put 28 of 38 like pairs (74%) in the measured order, where the mark was 75% and chance gives 50%. Those cases rest on seven slabs, and no other ligand or sort of surface was tested.", "A search with twice the effort and another seed led DFT to a form of one of the changed surfaces over 0.1 eV lower in 11 of 46 repeated cases (by up to 1.33 eV). Those repeats were made without any deeper search. On halides, slabs with 1.5 to 2.1 times the atoms changed 12 cases' energies by 0.076 eV on average (2.1% of their mean size), and by at most 0.22. VASP, on the same structures and where it found the same total moments, changed 26 cases' energies by 0.035 eV on average (1.3% of their mean size), and by at most 0.18. A finer k-mesh changed 24 cases' energies by 0.007 eV on average (0.2% of their mean size), and by at most 0.08.", "With two or more ligands on the atom, one search alone can miss a far lower form. ", "Molecules and crystals passed our check of the changes between like cases, against measured or tabulated enthalpies, which include the vibrations that these energies lack. r²SCAN+rVV10's mean errors, with their shares of the enthalpies' mean size, were 0.17 eV (5%) for 19 sublimations of halides, 0.10 eV (9%) for 13 gaseous dimers and adducts, 0.31 eV (33%) for 9 gas reactions that each exchange two to four F for Cl (half of it from InF₃ alone) and 0.33 eV (35%) for 4 reactions that form gaseous acetylacetonates. In the first two groups its values mostly lie above the enthalpies. On r²SCAN+rVV10's structures the four shares were 4, 8, 50 and 52% in HSE06-D3(BJ); 11, 10, 39 and 46% in rev-vdW-DF2; 43, 42, 41 and 53% in RPBE; 4, 5, 35 and 24% in ωB97M-V.", "Energies are electronic ones, extrapolated to no smearing, with no zero-point, thermal or entropy terms and no spin–orbit coupling. They hold for this slab and coverage, and the slab's size wasn't varied for this case.", "These are differences between minima. No barrier was calculated, nor any decomposition of the ligands, and each gas is the one written molecule, though some would condense or form larger ones."], "doubts": ["Some of these results are doubtful; see the notes after them."], "values": [{"quantity": "energy to take up the last ligand from its acid", "definition": "[the surface with 2 acac on its Hf atom and 2 F fewer] + Hacac → [the surface with 3 acac on its Hf atom and 3 F fewer] + HF", "eV": {"r²SCAN+rVV10": 0.01, "HSE06-D3(BJ)": -0.06, "rev-vdW-DF2": 0.11, "RPBE": 1.06, "ωB97M-V": -0.14}, "agreement": "The 4 methods with dispersion disagree on the sign, and span 0.25 eV."}, {"quantity": "energy for the atom to leave with its ligands", "definition": "[the surface with 3 acac on its Hf atom and 3 F fewer] → [the surface without its Hf atom and 4 F] + HfF(acac)₃", "eV": {"r²SCAN+rVV10": 4.14, "HSE06-D3(BJ)": 4.19, "rev-vdW-DF2": 3.26, "RPBE": -0.09, "ωB97M-V": 4.32}, "agreement": "The 4 methods with dispersion agree on the sign, and span 1.06 eV, or 26% of r²SCAN+rVV10's value. RPBE, without dispersion, has the opposite sign to r²SCAN+rVV10."}, {"quantity": "energy for the atom to leave as its plain halide", "definition": "[the starting surface] → [the surface without its Hf atom and 4 F] + HfF₄", "eV": {"r²SCAN+rVV10": 2.78, "HSE06-D3(BJ)": 2.59, "rev-vdW-DF2": 2.19, "RPBE": 1.03, "ωB97M-V": 2.87}, "agreement": "The 4 methods with dispersion agree on the sign, and span 0.68 eV, or 24% of r²SCAN+rVV10's value. RPBE, without dispersion, has the same sign as r²SCAN+rVV10."}, {"quantity": "energy of the whole removal from this site", "definition": "[the starting surface] + 3 Hacac → [the surface without its Hf atom and 4 F] + HfF(acac)₃ + 3 HF", "eV": {"r²SCAN+rVV10": 2.46, "HSE06-D3(BJ)": 2.35, "rev-vdW-DF2": 2.2, "RPBE": 2.0, "ωB97M-V": 2.3}, "agreement": "The 4 methods with dispersion agree on the sign, and span 0.26 eV, or 11% of r²SCAN+rVV10's value. RPBE, without dispersion, has the same sign as r²SCAN+rVV10."}, {"quantity": "energy to take up the last ligand from another reagent", "definition": "[the surface with 2 acac on its Hf atom and 2 F fewer] + Sn(acac)₂ → [the surface with 3 acac on its Hf atom and 3 F fewer] + SnF(acac)", "eV": {"r²SCAN+rVV10": -0.21, "HSE06-D3(BJ)": -0.29, "rev-vdW-DF2": -0.16, "RPBE": 0.49, "ωB97M-V": -0.29}, "agreement": "The 4 methods with dispersion agree on the sign, and span 0.13 eV, or 62% of r²SCAN+rVV10's value. RPBE, without dispersion, has the opposite sign to r²SCAN+rVV10."}, {"quantity": "energy of the whole removal from this site by that reagent", "definition": "[the starting surface] + 3 Sn(acac)₂ → [the surface without its Hf atom and 4 F] + HfF(acac)₃ + 3 SnF(acac)", "eV": {"r²SCAN+rVV10": 1.78, "HSE06-D3(BJ)": 1.66, "rev-vdW-DF2": 1.41, "RPBE": 0.3, "ωB97M-V": 1.86}, "agreement": "The 4 methods with dispersion agree on the sign, and span 0.45 eV, or 25% of r²SCAN+rVV10's value. RPBE, without dispersion, has the same sign as r²SCAN+rVV10."}], "notes": ["With 2 acac, 1 of the surface's own O has changed site. That state's energy includes this, on which the methods can differ much.", "With 3 acac, 1 of the surface's own O has changed site. That state's energy includes this, on which the methods can differ much.", "With 3 acac, the Hf atom has moved 6.4 Å from its place in the rebuilt surface."], "states": {"about": "All of these are r²SCAN+rVV10's, unless a key names another method. An atom's number is its place in the cell, and a bonded neighbour is any atom within about 1.3 times the sum of the covalent radii. A slab's gap and edges are those of the whole thin slab at its k-points, surface states and underside included, so they aren't the material's own. Where a molecule has no bound empty level, its LUMO is a state of its box. The dipole is the whole cell's, and is positive where its positive end is on top. Numbers differ from state to state. Positions are those of the reacting atom, its ligands and their bonded neighbours, or of the atoms around a vacancy, with the vacuum along +z.", "each": [{"state": "the starting surface", "formula": "Hf₃₆O₄₈F₄₈", "other_starts_relaxed_by_dft_lie_higher_by_eV": [0.22, 0.35, 0.62, 0.67, 0.68, 0.76, 0.77, 0.9, 1.19], "bonded_neighbours_Å": {"Hf112": "F127 1.88, F131 1.89, F95 1.89, F125 2.19, F130 2.20, F128 2.22"}, "bonds_that_tie_it_to_the_surface_Å": {"Hf112": [2.19, 2.2, 2.22]}, "bader_charges_e": {"Hf112": 2.85}, "gap_eV": {"r²SCAN+rVV10": 5.09, "HSE06-D3(BJ)": 6.27}, "band_edges_from_the_vacuum_eV": {"r²SCAN+rVV10": {"highest_filled": -9.91, "lowest_empty": -4.83}, "HSE06-D3(BJ)": {"highest_filled": -10.78, "lowest_empty": -4.51}}, "dipole_e_Å": -0.24, "positions_Å": "F95 0.26 -3.77 18.75; Hf112 -0.50 -2.18 18.07; F125 -1.22 -0.74 16.59; F127 -1.98 -1.86 19.19; F128 0.85 -2.43 16.33; F130 -1.84 -3.41 16.84; F131 0.70 -0.86 18.68"}, {"state": "the surface with 2 acac on its Hf atom and 2 F fewer", "formula": "Hf₃₆C₁₀H₁₄O₅₂F₄₆", "other_starts_relaxed_by_dft_lie_higher_by_eV": [0.07, 0.16, 0.16, 0.29, 0.42, 1.78, 1.84, 1.96, 1.96], "bonded_neighbours_Å": {"Hf111": "O137 2.06, O145 2.06, O151 2.07, O131 2.07, F127 2.12, F129 2.16, F124 2.16"}, "bonds_that_tie_it_to_the_surface_Å": {"Hf111": [2.12, 2.16, 2.16]}, "ligands'_bonds_to_metal_atoms_Å": ["acac: O131–Hf111 2.07, O137–Hf111 2.06", "acac: O145–Hf111 2.06, O151–Hf111 2.07"], "rise_from_its_starting_place_Å": -0.07, "bader_charges_e": {"Hf111": 2.82, "O131": -1.23, "O137": -1.23, "O145": -1.24, "O151": -1.23, "sum over the ligands": -1.12}, "gap_eV": {"r²SCAN+rVV10": 3.66, "HSE06-D3(BJ)": 4.49}, "dipole_e_Å": 1.31}, {"state": "the surface with 3 acac on its Hf atom and 3 F fewer", "formula": "Hf₃₆C₁₅H₂₁O₅₄F₄₅", "other_starts_relaxed_by_dft_lie_higher_by_eV": [0.1, 0.26, 2.07, 2.07, 2.2, 2.26], "bonded_neighbours_Å": {"Hf111": "O144 2.06, O136 2.08, O164 2.09, O150 2.11, O130 2.12, F116 2.10, F115 2.17"}, "bonds_that_tie_it_to_the_surface_Å": {"Hf111": [2.1, 2.17]}, "ligands'_bonds_to_metal_atoms_Å": ["acac: O130–Hf111 2.12, O136–Hf111 2.08", "acac: O144–Hf111 2.06, O150–Hf111 2.11", "acac: O158–Hf112 2.03, O164–Hf111 2.09"], "rise_from_its_starting_place_Å": -0.02, "bader_charges_e": {"Hf111": 2.83, "O130": -1.25, "O136": -1.23, "O144": -1.25, "O150": -1.25, "O158": -1.25, "O164": -1.25, "sum over the ligands": -1.81}, "gap_eV": {"r²SCAN+rVV10": 3.21, "HSE06-D3(BJ)": 4.02}, "band_edges_from_the_vacuum_eV": {"r²SCAN+rVV10": {"highest_filled": -5.57, "lowest_empty": -2.36}, "HSE06-D3(BJ)": {"highest_filled": -6.04, "lowest_empty": -2.02}}, "dipole_e_Å": 1.84, "positions_Å": "Hf111 0.79 5.81 18.05; Hf112 4.87 7.08 15.05; F115 -0.26 6.76 16.41; F116 1.54 4.93 16.30; O130 0.87 5.97 20.16; C131 1.39 6.84 20.93; C132 1.51 6.44 22.37; C133 1.84 8.09 20.51; C134 1.64 8.56 19.21; C135 2.10 9.92 18.78; O136 1.06 7.85 18.31; H137 0.52 6.17 22.74; H138 1.93 7.22 22.99; H139 2.13 5.54 22.44; H140 2.30 8.75 21.23; H141 2.88 9.79 18.03; H142 2.49 10.50 19.62; H143 1.28 10.44 18.29; O144 -1.20 5.38 18.36; C145 -1.92 4.31 18.34; C146 -3.40 4.52 18.40; C147 -1.37 3.04 18.32; C148 0.01 2.81 18.46; C149 0.53 1.42 18.63; O150 0.87 3.75 18.53; H151 -3.68 5.36 17.75; H152 -3.66 4.81 19.42; H153 -3.95 3.63 18.12; H154 -2.03 2.19 18.25; H155 0.57 1.18 19.70; H156 1.54 1.35 18.22; H157 -0.12 0.70 18.13; O158 4.83 7.41 17.06; C159 5.40 7.19 18.20; C160 6.49 8.12 18.61; C161 5.04 6.14 19.03; C162 3.87 5.37 18.98; C163 3.76 4.12 19.78; O164 2.87 5.73 18.28; H165 7.40 7.89 18.05; H166 6.68 8.06 19.68; H167 6.22 9.13 18.32; H168 5.72 5.93 19.85; H169 3.82 3.29 19.07; H170 2.79 4.05 20.26; H171 4.57 4.02 20.50"}, {"state": "Hacac", "formula": "C₅H₈O₂", "bonded_neighbours_Å": {"H1": "O8 1.03"}, "bader_charges_e": {"H1": 0.65, "O8": -1.2}}, {"state": "HF", "formula": "HF", "bonded_neighbours_Å": {"H1": "F2 0.92"}, "bader_charges_e": {"H1": 0.72, "F2": -0.72}}, {"state": "the surface without its Hf atom and 4 F", "formula": "Hf₃₅O₄₈F₄₄", "other_starts_relaxed_by_dft_lie_higher_by_eV": [0.29, 0.32, 0.35, 0.35, 0.69, 0.93, 1.0, 1.0, 1.02, 1.18], "bonded_neighbours_Å": {"F124": "Hf105 1.89", "F126": "Hf111 1.89", "F121": "Hf103 1.89", "Hf105": "F124 1.89, F100 2.22, O93 2.11, O110 2.14, O88 2.18, O86 2.21, O80 2.23", "F123": "Hf106 1.90", "Hf112": "F127 1.87, F116 2.10, F99 2.22, F113 2.43, O85 2.05, O110 2.12, O88 2.14", "Hf106": "F123 1.90, F119 2.18, O89 2.10, O108 2.12, O85 2.14, O91 2.23, O79 2.27"}, "gap_eV": {"r²SCAN+rVV10": 5.04, "HSE06-D3(BJ)": 6.23}, "dipole_e_Å": -0.01, "positions_Å": "Hf105 -3.50 9.35 14.50; Hf106 2.61 13.06 14.53; Hf112 -0.61 10.79 15.18; F121 -6.46 10.78 16.63; F123 2.82 12.85 16.41; F124 -3.72 9.42 16.38; F126 -7.11 7.24 16.94"}, {"state": "HfF(acac)₃", "formula": "HfC₁₅H₂₁O₆F", "bonded_neighbours_Å": {"Hf1": "F2 1.92, O37 2.12, O23 2.13, O9 2.13, O3 2.17, O31 2.17, O17 2.17"}, "bader_charges_e": {"Hf1": 2.8, "F2": -0.72, "O3": -1.25, "O9": -1.24, "O17": -1.25, "O23": -1.24, "O31": -1.25, "O37": -1.24}, "homo_lumo_gap_eV": {"r²SCAN+rVV10": 3.6, "HSE06-D3(BJ)": 4.42}, "positions_Å": "Hf1 10.85 9.88 10.93; F2 11.83 8.26 10.60; O3 9.52 10.48 12.54; C4 8.29 10.26 12.78; C5 7.68 11.11 13.86; C6 7.52 9.30 12.13; C7 8.06 8.43 11.17; C8 7.21 7.37 10.55; O9 9.27 8.47 10.79; H10 8.25 10.99 14.78; H11 6.63 10.87 14.04; H12 7.76 12.16 13.56; H13 6.48 9.18 12.41; H14 7.17 7.54 9.47; H15 6.20 7.35 10.95; H16 7.68 6.40 10.70; O17 11.45 11.95 11.21; C18 11.90 12.60 12.21; C19 11.91 14.09 12.06; C20 12.37 12.01 13.38; C21 12.45 10.63 13.55; C22 13.02 10.04 14.80; O23 12.06 9.78 12.67; H24 12.35 14.60 12.91; H25 10.88 14.44 11.93; H26 12.45 14.36 11.15; H27 12.74 12.65 14.17; H28 13.38 10.80 15.49; H29 13.83 9.36 14.54; H30 12.25 9.44 15.29; O31 9.31 10.92 9.80; C32 9.34 11.73 8.82; C33 8.06 12.45 8.54; C34 10.47 11.94 8.03; C35 11.66 11.24 8.21; C36 12.82 11.47 7.29; O37 11.84 10.38 9.12; H38 7.26 11.72 8.38; H39 8.13 13.10 7.67; H40 7.78 13.04 9.41; H41 10.39 12.64 7.21; H42 13.11 10.51 6.84; H43 13.67 11.81 7.87; H44 12.60 12.19 6.50"}, {"state": "HfF₄", "formula": "HfF₄", "bonded_neighbours_Å": {"Hf1": "F5 1.89, F2 1.89, F4 1.89, F3 1.89"}, "bader_charges_e": {"Hf1": 2.78, "F5": -0.69}}, {"state": "Sn(acac)₂", "formula": "SnC₁₀H₁₄O₄", "bonded_neighbours_Å": {"Sn1": "O8 2.15, O22 2.15, O2 2.26, O16 2.26"}, "bader_charges_e": {"Sn1": 1.45, "O22": -1.25}}, {"state": "SnF(acac)", "formula": "SnC₅H₇O₂F", "bonded_neighbours_Å": {"Sn1": "F2 1.96, O9 2.13, O3 2.13"}, "bader_charges_e": {"Sn1": 1.44, "F2": -0.76, "O9": -1.25}}]}, "notes_on_the_results": {"doubts": ["In the surface with 2 acac on its Hf atom and 2 F fewer the ligands come within 2.8 Å of their periodic images, so its energy is that of a crowded layer.", "In the surface with 2 acac on its Hf atom and 2 F fewer, 4 atoms that lay over 6 Å from the site have moved by over 0.9 Å, so its energy includes a wider rearrangement, and may depend on the cell.", "In the surface with 3 acac on its Hf atom and 3 F fewer the ligands come within 2.7 Å of their periodic images, so its energy is that of a crowded layer.", "In the surface with 3 acac on its Hf atom and 3 F fewer, 4 atoms that lay over 6 Å from the site have moved by over 0.9 Å, so its energy includes a wider rearrangement, and may depend on the cell."]}, "run_times": ["r²SCAN+rVV10 relaxation in our DFT code, with the learned potential PET-MAD choosing the steps, 54 runs (127 to 171 atoms): 49 to 433 s each on 16 vCPUs (AMD EPYC, AMD EPYC 9755, Intel Xeon).", "r²SCAN+rVV10 single point in our DFT code, with a search for lower electronic states, 54 runs (127 to 171 atoms): 107 to 478 s each on 16 vCPUs (AMD EPYC, AMD EPYC 9755, Intel Xeon).", "search for low forms with the learned potential PET-MAD and D3(BJ), 15 runs (127 to 171 atoms): 1,210 to 7,821 s each on 16 vCPUs (AMD EPYC, Intel Xeon).", "search for low forms with the learned potential PET-MAD and D3(BJ), 2 runs (132 atoms): 2,645 to 3,143 s each on 32 vCPUs (AMD EPYC).", "rev-vdW-DF2 single point in our DFT code, with a search for lower electronic states, 5 runs (127 to 171 atoms): 71 to 172 s each on 16 vCPUs (AMD EPYC, AMD EPYC 9755).", "RPBE single point in our DFT code, with a search for lower electronic states, 5 runs (127 to 171 atoms): 51 to 163 s each on 16 vCPUs (AMD EPYC, AMD EPYC 9755, Intel Xeon).", "HSE06-D3(BJ) single point in our DFT code, with a search for lower electronic states, 4 runs (127 to 158 atoms): 23 to 27 s each on one H100.", "ωB97M-V single point in our DFT code, with a search for lower electronic states, 4 runs (127 to 158 atoms): 56 to 75 s each on one H100.", "HSE06-D3(BJ) single point in our DFT code, with a search for lower electronic states (171 atoms): 2,349 s on 16 vCPUs (Intel Xeon).", "ωB97M-V single point in our DFT code, with a search for lower electronic states (171 atoms): 4,146 s on 16 vCPUs (Intel Xeon).", "search for a molecule's low forms with the learned potential OrbMol-v2, 6 runs (2 to 44 atoms): 16 to 932 s each on 8 vCPUs (AMD EPYC, Intel Xeon).", "r²SCAN+rVV10 relaxation of a molecule in our DFT code, with the learned potential OrbMol-v2 choosing the steps, 6 runs (2 to 44 atoms): 12 to 823 s each on 16 vCPUs (AMD EPYC).", "r²SCAN+rVV10 single point of a molecule in our DFT code, with a search for lower electronic states, 4 runs (2 to 16 atoms): 32 to 57 s each on 8 vCPUs (AMD EPYC).", "rev-vdW-DF2 single point of a molecule in our DFT code, with a search for lower electronic states, 4 runs (2 to 16 atoms): 18 to 34 s each on 8 vCPUs (AMD EPYC).", "RPBE single point of a molecule in our DFT code, with a search for lower electronic states, 4 runs (2 to 16 atoms): 9 to 20 s each on 8 vCPUs (AMD EPYC).", "HSE06-D3(BJ) single point of a molecule in our DFT code, with a search for lower electronic states, 4 runs (5 to 29 atoms): 11 to 19 s each on one H200.", "ωB97M-V single point of a molecule in our DFT code, with a search for lower electronic states, 4 runs (15 to 44 atoms): 21 to 35 s each on one H200.", "HSE06-D3(BJ) single point of a molecule in our DFT code, with a search for lower electronic states (2 atoms): 19 s on 8 vCPUs (AMD EPYC).", "ωB97M-V single point of a molecule in our DFT code, with a search for lower electronic states (2 atoms): 66 s on 8 vCPUs (AMD EPYC).", "r²SCAN+rVV10 single point of a molecule in our DFT code, with a search for lower electronic states, 2 runs (29 to 44 atoms): 47 to 96 s each on 16 vCPUs (AMD EPYC).", "rev-vdW-DF2 single point of a molecule in our DFT code, with a search for lower electronic states, 2 runs (29 to 44 atoms): 32 to 54 s each on 16 vCPUs (AMD EPYC).", "RPBE single point of a molecule in our DFT code, with a search for lower electronic states, 2 runs (29 to 44 atoms): 17 to 41 s each on 16 vCPUs (AMD EPYC).", "HSE06-D3(BJ) single point of a molecule in our DFT code, with a search for lower electronic states (44 atoms): 18 s on one H100.", "ωB97M-V single point of a molecule in our DFT code, with a search for lower electronic states (5 atoms): 17 s on one H100."]}